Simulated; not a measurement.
{"formula": "Cu2Se", "space_group": "C2/m", "property": "relaxed structure and formation energy", "method": {"name": "r²SCAN+rVV10", "program": "dft", "known_error": "On layered crystals in our tests, it missed measured formation enthalpies by 0.08 eV per atom and volumes by 1.9% on average. Its competing phases and elements may have used any of our builds. Put on one zero, their energies agreed within 0.13 meV per atom in nine of ten, but about one magnetic run in fifty ended in another state."}, "notes": ["A learned potential took the relaxation's first steps, and DFT finished it. No distortion of lower symmetry was looked for, except any that an order of spins or orbitals brings, so the crystal may be unstable against one.", "The hull is built from a list of measured and predicted phases of these elements, in the same method. Most of those were relaxed by a learned potential and then loosely by DFT, which in a few left the potential's cell as it was.", "In our tests the cohesive energies of 22 transition metals missed by 0.4 eV per atom on average, and a compound carries its elements' errors in proportion.", "The states at the Fermi level are averaged over about 0.1 eV.", "A label such as Cu1 counts that element's sites, in the structure's order.", "The formation energy is relative to fcc Cu and trigonal Se."], "values": {"formation_energy_eV_per_atom": -0.1, "energy_above_hull_meV_per_atom": 52, "cohesive_energy_eV_per_atom": 3.76, "band_gap_eV": 0.0, "states_at_fermi_level_per_eV_per_atom": 0.14, "unenhanced_sommerfeld_coefficient_mJ_per_K2_per_mol_of_atoms": 0.33, "density_g_per_cm3": 7.01, "volume_Å3_per_atom": 16.27, "magnetic_order": "none", "dimensions_of_bonding": 2, "is_polar": false, "nearest_neighbours_Å": {"Cu–Se": 2.41, "Cu–Cu": 2.47}, "neighbours": {"Cu1": "3 Se (1 at 2.41 and 2 at 2.49 Å) and 6 Cu at 2.49 to 2.72 Å", "Cu2": "8 Cu at 2.47 to 2.72 Å and 3 Se (1 at 2.48 and 2 at 2.60 Å) [1 more Se at 3.30 Å]", "Se": "6 Cu at 2.41 to 2.60 Å"}, "lowest_mixture_of_other_formulas": [{"formula": "Cu3Se2", "space_group": "P-42_1m", "share_of_atoms": 0.833, "formation_energy_eV_per_atom": -0.182, "structure_is_from": "the Materials Project"}, {"formula": "Cu", "share_of_atoms": 0.167}], "energy_above_that_mixture_meV_per_atom": 52}, "measured": ["Measured on Cu2Se (fluorite, Fm-3m): band gap 1.2 eV (300 K, direct, uncertain).", "Measured on Cu2Se (phase not stated): band gap 1.2 eV (298 K, direct).", "Measured on Cu2Se (phase not stated): band gap 1.2 eV (possibly direct).", "Measured on Cu2Se (phase not stated): cohesive energy 3.34 eV per atom (heats of formation).", "Measured on Cu2Se (berzelianite, Fm-3m): density 6.835 g/cm³ (X-ray).", "Measured on Cu2Se (phase not stated): density 6.75 g/cm³ (303 K).", "Measured on Cu2Se (cubic, Fm-3m): density 6.71 g/cm³.", "Measured on Cu2Se (phase not stated): formation enthalpy -59 kJ/mol (298 K).", "Measured on Cu2Se (phase not stated): formation enthalpy -59.4 kJ/mol (298 K).", "Measured on Cu2Se (α): formation enthalpy -59.3 kJ/mol, or -0.205 eV/atom (298.15 K, direct synthesis calorimetry).", "Measured on Cu2Se (F-43m): volume 16.60 Å³/atom (diffraction)."], "structure": {"cell": {"a": 7.567, "b": 3.801, "c": 7.023, "beta": 104.84}, "sites": [["Cu", "4i", 0.0848, 0, 0.1933], ["Cu", "4i", 0.3619, 0, 0.0635], ["Se", "4i", 0.1981, 0, 0.709]], "relaxed_in": "r²SCAN+rVV10", "before_relaxation": {"source": "a calculated one from the Alexandria database", "space_group": "C2/m", "cell": {"a": 7.656, "b": 3.858, "c": 7.283, "beta": 104.93}, "sites": [["Cu", "4i", 0.0848, 0, 0.1916], ["Cu", "4i", 0.3613, 0, 0.0622], ["Se", "4i", 0.1989, 0, 0.7155]]}}, "notes_on_the_results": {"notes": ["Through its 3 Se, Cu1 shares an edge with 1 Cu, and corners with 13 Cu (Cu–Se–Cu 61 to 127°). Through its 3 Se, Cu2 shares edges with 3 Cu, and corners with 9 Cu (Cu–Se–Cu 61 to 127°).", "The strongest bonds, judged by their lengths, form layers, and the shortest contact between those is Cu–Se at 3.50 Å.", "Another structure of this formula, one from the Materials Project in space group P4_32_12, lies 14 meV per atom above the crystal.", "No lower state came from starting with parallel spins.", "Its electrons could fill whole bands, but these overlap the next by at least 0.84 eV."]}, "run_times": {"relaxation_and_ground_state": ["The learned potential PET-MAD, first guess at the structure, which DFT may not use (6 atoms): 14 s on 4 vCPUs (Intel Xeon).", "r²SCAN+rVV10 single point, 2 runs (6 atoms): 11 s (375 k-points, light settings) and 12 s (100 k-points, spin-polarised) on 4 vCPUs.", "r²SCAN+rVV10 single point, 2 runs (6 atoms, 375 k-points, spin-polarised, light settings): 6 s each on 16 vCPUs (AMD EPYC).", "r²SCAN+rVV10 relaxation, 2 runs (6 atoms): 13 s (384 k-points, 9 steps) and 21 s (1,029 k-points, 7 steps) on 16 vCPUs (AMD EPYC).", "r²SCAN+rVV10 single point with band energies (6 atoms, 500 k-points, bands at 636 k-points): 11 s on 16 vCPUs (AMD EPYC).", "Together these used 18 vCPU-minutes."]}}